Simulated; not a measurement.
{"formula": "V12RuGe3", "space_group": "Pmmm", "property": "orbital make-up of the electronic states", "method": {"name": "r²SCAN, with Löwdin's projections of the states", "program": "our DFT code", "known_error": "In our tests on 61 crystals, our DFT code and VASP agreed within 0.05 eV on a centre and 1 point on a share nine times in ten, but another choice of orbitals often changes a share by 10 to 60% of itself, and typically moves a centre by 0.1 eV, or by 0.3 for an early metal's d and 0.7 for a metal's p."}, "notes": ["Our DFT code projects the states on free atoms' orbitals, made orthogonal by Löwdin's method, and our own script averages over energy, so counts and shares are approximate.", "A shell's centre is the mean energy of the middle 80% of its filled states, over all its element's atoms, and its marks are the means around their 10% and 90% points. Its count includes its share of the bonds, so a formally empty shell has one too.", "Energies are from the Fermi level, and states are counted down to −12 eV, or −17 for V 3d, Ge 4s and Ge 4p. A shell may have gaps between its marks, so its centre is a mean and needn't be a level. Weight in a distant band can pull a mark far out, and the centre too.", "Densities of states are of both spins, and are converged to about 5%, except beside narrow peaks and in dips. Those at the Fermi level are averaged over about 0.1 eV, so beside a steep edge they take in its tail.", "The rest of the states lies in shells that aren't named, such as most elements' outer s, or in no orbital, as between the atoms. Most metals' empty p shells aren't projected on, so their neighbours' counts and shares take in part of that weight."], "structure": {"cell": {"a": 4.738, "b": 4.734, "c": 9.468}, "sites": [["V", "2m", 0, 0.2522, 0], ["V", "2n", 0, 0.2473, 0.5], ["V", "2s", 0.5, 0, 0.1189], ["V", "2s", 0.5, 0, 0.3704], ["V", "4x", 0.253, 0.5, 0.2486], ["Ru", "1f", 0.5, 0.5, 0], ["Ge", "1h", 0.5, 0.5, 0.5], ["Ge", "2q", 0, 0, 0.2513]], "relaxed_in": "r²SCAN", "starting_structure": "a calculated one from the Alexandria database"}, "values": {"filled_shells": {"V 3d": {"electrons_per_atom": 4.0, "centre_eV": -1.65, "lower_mark_eV": -3.9, "upper_mark_eV": -0.3}, "Ru 4d": {"electrons_per_atom": 7.3, "centre_eV": -3.25, "lower_mark_eV": -4.3, "upper_mark_eV": -1.4}, "Ge 4s": {"electrons_per_atom": 1.3, "centre_eV": -9.75, "lower_mark_eV": -10.4, "upper_mark_eV": -6.9}, "Ge 4p": {"electrons_per_atom": 3.3, "centre_eV": -3.76, "lower_mark_eV": -5.4, "upper_mark_eV": -1.7}}, "states_at_the_fermi_level_per_eV_per_atom": 0.91, "mean_states_per_eV_per_atom_in_ranges_from_the_fermi_level": {"−1.5 to 0 eV": 1.16, "−0.3 to 0 eV": 1.03, "0 to 0.3 eV": 0.84, "0 to 1.5 eV": 0.77}, "shares_at_the_fermi_level_percent": {"V 3d": 86, "Ge 4p": 2, "Ru 4d": 2, "the rest": 9}, "states_at_the_fermi_level_per_eV_per_atom_of_its_element": {"V 3d": 1.05, "Ru 4d": 0.33, "Ge 4s": 0.013, "Ge 4p": 0.12}}, "ground_state": {"method": "r²SCAN", "program": "our DFT code", "energy_above_hull_meV_per_atom": 10, "magnetic_order": "none"}, "notes_on_the_results": {"notes": ["Within 1.5 eV of the Fermi level the density of states, per eV and atom and averaged over about 0.1 eV, is highest (1.43) at −1.10 eV. It stays above half of that from −2.23 to +0.23 eV, which reaches beyond those 1.5 eV. Within 1.5 eV of the Fermi level it is lowest (0.61) at +0.35 eV."]}, "run_times": {"this_property": ["Our DFT code, r²SCAN single point with density of states (16 atoms, 256 k-points, 1,372-point k-mesh for the density of states): 56 s on 16 vCPUs (AMD EPYC)."]}}